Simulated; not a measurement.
{"formula": "La4PdCu3", "space_group": "Pmm2", "property": "relaxed structure and formation energy", "method": {"name": "r²SCAN", "program": "dft", "known_error": "On alloys and other crystals with few anions or none in our tests, it missed measured formation enthalpies by 0.05 eV per atom and volumes by 1.5% on average. Its competing phases and elements may have used any of our builds. Put on one zero, their energies agreed within 0.13 meV per atom in nine of ten, but about one magnetic run in fifty ended in another state."}, "notes": ["A learned potential took the relaxation's first steps, and DFT finished it. No distortion of lower symmetry was looked for, except any that an order of spins or orbitals brings, so the crystal may be unstable against one.", "The hull is built from a list of measured and predicted phases of these elements, in the same method. Most of those were relaxed by a learned potential and then loosely by DFT, which in a few left the potential's cell as it was.", "In our tests the cohesive energies of 22 transition metals missed by 0.4 eV per atom on average, and a compound carries its elements' errors in proportion.", "The states at the Fermi level are averaged over about 0.1 eV.", "A label such as La1 counts that element's sites, in the structure's order.", "The formation energy is relative to double hcp La, fcc Pd (ferromagnetic in r²SCAN, unlike the real metal; the moments lower that metal by about 10 meV per Pd atom) and fcc Cu.", "Our list of phases has no other structure of this formula, so none was compared."], "caution": "Some of these results are doubtful; see the notes after them.", "structure": {"cell": {"a": 3.984, "b": 4.619, "c": 10.99}, "sites": [["La", "1a", 0, 0, 0], ["La", "1b", 0, 0.5, 0.2762], ["La", "1c", 0.5, 0, 0.5], ["La", "1d", 0.5, 0.5, 0.7748], ["Pd", "1a", 0, 0, 0.7116], ["Cu", "1b", 0, 0.5, 0.5676], ["Cu", "1c", 0.5, 0, 0.2], ["Cu", "1d", 0.5, 0.5, 0.072]], "relaxed_in": "r²SCAN", "before_relaxation": {"source": "a calculated one from the Alexandria database", "space_group": "Pmm2", "cell": {"a": 4.005, "b": 4.585, "c": 11.101}, "sites": [["La", "1a", 0, 0, 0], ["La", "1b", 0, 0.5, 0.2774], ["La", "1c", 0.5, 0, 0.4997], ["La", "1d", 0.5, 0.5, 0.7756], ["Pd", "1a", 0, 0, 0.7128], ["Cu", "1b", 0, 0.5, 0.5657], ["Cu", "1c", 0.5, 0, 0.2028], ["Cu", "1d", 0.5, 0.5, 0.0719]]}}, "values": {"formation_energy_eV_per_atom": -0.317, "energy_above_hull_meV_per_atom": 16, "cohesive_energy_eV_per_atom": 4.26, "band_gap_eV": 0.0, "states_at_fermi_level_per_eV_per_atom": 0.83, "unenhanced_sommerfeld_coefficient_mJ_per_K2_per_mol_of_atoms": 1.97, "density_g_per_cm3": 7.0, "volume_Å3_per_atom": 25.28, "magnetic_order": "ferromagnetic", "kind_of_order_is_decided_in_this_method": false, "net_moment_μB_per_formula_unit": 0.27, "dimensions_of_bonding": 3, "is_polar": true, "nearest_neighbours_Å": {"Cu–Cu": 2.7, "Pd–Cu": 2.8, "La–Cu": 2.97, "La–Pd": 3.06}, "neighbours": {"La1": "6 Cu (2 at 2.97 and 4 at 3.15 Å), 1 Pd at 3.17 Å and 8 La (2 at 3.81, 4 at 3.93 and 2 at 3.98 Å)", "La2": "7 Cu (2 at 3.00, 4 at 3.16 and 1 at 3.20 Å) and 8 La (2 at 3.81, 4 at 3.92 and 2 at 3.98 Å)", "La3": "2 Pd at 3.06 Å, 5 Cu (4 at 3.14 and 1 at 3.30 Å) and 8 La (2 at 3.80, 4 at 3.92 and 2 at 3.98 Å)", "La4": "3 Cu (2 at 3.03 and 1 at 3.27 Å), 4 Pd at 3.13 Å and 8 La (2 at 3.80, 4 at 3.93 and 2 at 3.98 Å)", "Pd": "2 Cu at 2.80 Å and 7 La (2 at 3.06, 4 at 3.13 and 1 at 3.17 Å)", "Cu1": "2 Pd at 2.80 Å and 7 La (2 at 3.03, 4 at 3.14 and 1 at 3.20 Å)", "Cu2 and Cu3": "2 Cu at 2.70 Å and 7 La at 2.97 to 3.30 Å"}, "shortest_distances_of_other_pairs_Å": {"Pd–Pd": 3.98}, "lowest_mixture_of_other_formulas": [{"formula": "LaCu2", "space_group": "P6/mmm", "share_of_atoms": 0.5, "formation_energy_eV_per_atom": -0.195, "structure_is_from": "the Materials Project"}, {"formula": "La7Pd3", "space_group": "P6_3mc", "share_of_atoms": 0.417, "formation_energy_eV_per_atom": -0.534, "structure_is_from": "the Materials Project"}, {"formula": "LaCu", "space_group": "Pnma", "share_of_atoms": 0.083, "formation_energy_eV_per_atom": -0.162, "structure_is_from": "the Materials Project"}], "energy_above_that_mixture_meV_per_atom": 16}, "notes_on_the_results": {"notes": ["The relaxed crystal is itself among the listed phases, one from Alexandria.", "The magnetic order is undecided, since a rougher run with opposed spins, which are slight within the atomic spheres, ended near or below parallel spins and wasn't followed up. DFT often gives a metal weak moments that the real one lacks, so this one's may not be real."]}, "run_times": {"relaxation_and_ground_state": ["The learned potential PET-MAD, first guess at the structure, which DFT may not use (8 atoms): 12 s on 4 vCPUs (AMD EPYC).", "r²SCAN single point, 8 runs (8 atoms): from 18 s (180 k-points, light settings) to 1.9 min (180 k-points, spin-polarised, light settings) on 4 vCPUs (AMD EPYC), summing to 7.3 min.", "r²SCAN single point, 5 runs (spin-polarised): from 36 s (16 atoms, 84 k-points, light settings) to 2.2 min (16 atoms, 96 k-points, light settings) on 16 vCPUs (AMD EPYC), summing to 5.5 min.", "r²SCAN relaxation (8 atoms, 210 k-points, spin-polarised, 5 steps): 54 s on 16 vCPUs (AMD EPYC).", "r²SCAN single point with band energies (8 atoms, 432 k-points, bands at 225 k-points, spin-polarised): 68 s on 16 vCPUs (AMD EPYC).", "Together these used 2.5 vCPU-hours."]}}